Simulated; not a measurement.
{"material": "Rh(111) on SiO₂(0001) (quartz structure)", "family": "metal films on oxides and halides", "design": {"metal": "Rh(111)", "substrate": "SiO2(0001)"}, "interface": "Rh(111) on SiO₂(0001) (quartz structure)", "metal_structure": "fcc", "model": "A clean film on a clean face, at 0 K. It is strained to a common cell with at least six of its atoms to a layer, and never to a smaller one or a multiple of that, even where the two lattices match, so it usually meets the face at many different sites. The work of adhesion is the work to part them, or twice the metal's surface energy if that is less. The contact angle follows from it by the Young–Dupré equation.", "method": "r²SCAN+rVV10 with PAW at 450 eV, in the DFT code. The learned potential PET-MAD searched for the face's reconstruction and the film's placing, and DFT relaxed the lowest that it found, with the ceramic's lower half held and the film's outer layers rigid. There is no dipole correction. Each material's crystal and surface energy, and an insulator's band edges, were calculated once beforehand, and aren't among this design's timed runs.", "check_against_measurements": {"summary": "The work of adhesion was compared with published wetting, mostly read at second hand (Harding 1970, Ogino 1973, Li 1992, Gladkikh 2015, and others). Nearly all is of liquid drops, whose works were divided by 0.78, the median ratio of the liquids' measured tensions to the calculated surface energies. On 46 pairs, changes were 0.73 J/m² off, against 0.84 for predicting none, but changes of substrate alone were no better than predicting none, and Fe, Co and Ni on silica came out about 1 J/m² too low. So the least change is supported only for a change of metal. A single contact angle, fitted to all pairs, does better, at 0.60. Pairs that reacted in the laboratory were left out, though some are allowed here, such as Ti on MgO. The angle was not scored, and the height and the barrier are unchecked. Three pairs that were found later, on Y₂O₃ and BaTiO₃, were missed by 0.4 to 0.6 J/m², and leave those figures nearly as they are. Only 16 of the listed crystals were compared, so the rest are unchecked, as are films of Sb, Bi and compounds.", "properties": {"work of adhesion": {"bar": "missed, with an error in a change of 0.73 J/m² where at most 0.45 was allowed, and 73% of signs right where 80% were needed", "least_change_taken_as_resolved": "0.8 J/m²"}}, "failed": {"a work of adhesion's change between two substrates": "an error in a change of 0.68 J/m², against a bar of 0.45 and 0.60 for predicting no change"}}, "work_of_adhesion_J_per_m2": 0.38, "work_to_part_J_per_m2": 0.38, "work_to_part_before_sides_relax_J_per_m2": 0.38, "work_to_part_by_PET_MAD_J_per_m2": 0.1, "contact_angle_degrees": 149, "metal_surface_energy_J_per_m2": 2.67, "ceramic_surface_energy_mean_of_both_faces_J_per_m2": 0.79, "area_angstrom2": 82.3, "film_principal_strains": [0.0091, 0.0091], "angle_as_laid_between_film_shortest_in_plane_bond_and_face_shortest_repeat_degrees": 13.9, "k_mesh": [3, 3, 1], "electron_barrier_with_HSE06_edges_eV": 2.84, "ceramic_HSE06_gap_on_its_mesh_eV": 7.9, "barrier_range_over_the_middle_atoms_eV": 0.12, "barrier_definition": "The bulk's HSE06 conduction edge, lined up on the electrostatic potential at the slab's middle atoms, less the slab's r²SCAN+rVV10 Fermi level. The range is the span of those atoms' line-ups. That span is between single sites of a thin, relaxed slab, and isn't the mean's error. In 101 test designs the innermost atoms alone moved the mean by at most about 0.25 eV.", "bulk_HSE06_and_r2SCAN_edges_seconds_on_16_CPUs": 21, "structure_relaxed_by_PET_MAD": {"cell_angstrom": [[-4.873, 8.44, 0.0], [-9.746, 0.0, 0.0], [0.0, 0.0, 34.201]], "elements": ["O", "O", "O", "O", "Si", "Si", "Si", "Si", "O", "O", "O", "O", "O", "O", "O", "O", "Si", "Si", "Si", "Si", "O", "O", "O", "O", "O", "O", "O", "O", "Si", "Si", "Si", "Si", "O", "O", "O", "O", "O", "O", "O", "O", "Si", "Si", "Si", "Si", "O", "O", "O", "O", "O", "O", "O", "O", "Si", "Si", "Si", "Si", "O", "O", "O", "O", "O", "O", "O", "O", "Si", "Si", "Si", "Si", "O", "O", "O", "O", "O", "O", "O", "O", "Si", "Si", "Si", "Si", "O", "O", "O", "O", "O", "O", "O", "O", "Si", "Si", "Si", "Si", "O", "O", "O", "O", "O", "O", "O", "O", "Si", "Si", "Si", "Si", "O", "O", "O", "O", "Rh", "Rh", "Rh", "Rh", "Rh", "Rh", "Rh", "Rh", "Rh", "Rh", "Rh", "Rh", "Rh", "Rh", "Rh", "Rh", "Rh", "Rh", "Rh", "Rh", "Rh", "Rh", "Rh", "Rh", "Rh", "Rh", "Rh", "Rh", "Rh", "Rh", "Rh", "Rh", "Rh", "Rh", "Rh", "Rh", "Rh", "Rh", "Rh", "Rh", "Rh", "Rh", "Rh", "Rh", "Rh", "Rh", "Rh", "Rh", "Rh", "Rh", "Rh", "Rh"], "positions_angstrom": [[-5.462, 6.507, 5.584], [-10.335, 6.507, 5.584], [-3.026, 2.287, 5.584], [-7.899, 2.287, 5.584], [-6.052, 7.893, 6.124], [-10.925, 7.893, 6.124], [-3.616, 3.673, 6.124], [-8.488, 3.673, 6.124], [-5.089, 0.677, 5.731], [-9.962, 0.677, 5.731], [-7.525, 4.896, 5.731], [-12.398, 4.896, 5.731], [-7.515, 8.159, 5.5], [-12.387, 8.159, 5.5], [-5.078, 3.939, 5.5], [-9.951, 3.939, 5.5], [-3.554, 0.877, 6.151], [-8.427, 0.877, 6.151], [-5.991, 5.097, 6.151], [-10.864, 5.097, 6.151], [-3.76, 3.557, 7.738], [-8.633, 3.557, 7.738], [-6.196, 7.777, 7.738], [-11.069, 7.777, 7.738], [-3.422, 0.825, 7.778], [-8.295, 0.825, 7.778], [-5.859, 5.045, 7.778], [-10.732, 5.045, 7.778], [-7.375, 8.308, 8.711], [-12.248, 8.308, 8.711], [-4.939, 4.088, 8.711], [-9.812, 4.088, 8.711], [-5.902, 2.926, 9.27], [-10.775, 2.926, 9.27], [-8.338, 7.146, 9.27], [-13.211, 7.146, 9.27], [-1.797, 0.557, 9.984], [-6.67, 0.557, 9.984], [-4.233, 4.777, 9.984], [-9.106, 4.777, 9.984], [-1.138, 1.922, 10.525], [-6.011, 1.922, 10.525], [-3.574, 6.142, 10.525], [-8.447, 6.142, 10.525], [-4.532, 1.703, 11.128], [-9.405, 1.703, 11.128], [-6.968, 5.923, 11.128], [-11.841, 5.923, 11.128], [-2.087, 2.487, 11.708], [-6.96, 2.487, 11.708], [-4.524, 6.707, 11.708], [-9.397, 6.707, 11.708], [-3.567, 2.261, 12.306], [-8.44, 2.261, 12.306], [-6.004, 6.481, 12.306], [-10.876, 6.481, 12.306], [-4.055, 3.666, 12.941], [-8.932, 3.661, 12.947], [-6.512, 7.874, 12.95], [-11.382, 7.874, 12.951], [-3.557, 1.149, 13.491], [-8.429, 1.143, 13.489], [-5.986, 5.367, 13.49], [-10.86, 5.365, 13.489], [-7.496, 8.43, 14.1], [-12.366, 8.428, 14.104], [-5.044, 4.212, 14.091], [-9.92, 4.21, 14.098], [-5.891, 2.958, 14.653], [-10.766, 2.96, 14.671], [-8.361, 7.199, 14.686], [-13.21, 7.186, 14.7], [-1.824, 0.594, 15.373], [-6.7, 0.603, 15.377], [-4.262, 4.813, 15.378], [-9.134, 4.82, 15.378], [-1.278, 1.998, 15.921], [-6.156, 2.011, 15.913], [-3.732, 6.216, 15.945], [-8.621, 6.233, 15.935], [-4.881, 1.673, 16.874], [-9.744, 1.653, 16.874], [-7.343, 5.925, 16.901], [-12.217, 5.872, 16.922], [-2.31, 2.755, 16.926], [-7.189, 2.789, 16.902], [-4.779, 6.959, 16.946], [-9.678, 6.963, 16.936], [-4.778, 1.59, 18.487], [-9.625, 1.583, 18.486], [-7.219, 5.838, 18.512], [-12.102, 5.79, 18.535], [-6.23, 1.833, 19.15], [-1.334, 1.794, 19.164], [-8.672, 6.046, 19.19], [-3.81, 6.023, 19.209], [-4.212, 0.16, 18.946], [-9.03, 0.161, 18.942], [-6.624, 4.409, 18.942], [-11.503, 4.367, 18.975], [-9.654, 7.154, 18.537], [-4.755, 7.16, 18.546], [-7.185, 2.967, 18.504], [-2.305, 2.921, 18.53], [-8.682, 2.764, 19.046], [-3.803, 2.732, 19.07], [-11.14, 6.951, 19.108], [-6.256, 6.997, 19.093], [-11.637, 13.503, 22.228], [-13.507, 15.453, 22.223], [-10.514, 8.967, 22.231], [-16.131, 14.815, 22.219], [-12.395, 10.912, 22.233], [-13.142, 8.324, 22.223], [-9.01, 14.164, 22.203], [-14.26, 12.861, 22.233], [-15.02, 10.269, 22.225], [-6.019, 7.668, 22.218], [-16.882, 12.22, 22.229], [-7.892, 9.617, 22.232], [-9.764, 11.564, 22.227], [-10.514, 14.594, 24.358], [-7.52, 8.101, 24.362], [-9.393, 10.05, 24.364], [-10.141, 7.456, 24.362], [-11.264, 11.996, 24.362], [-12.018, 9.398, 24.365], [-17.64, 15.246, 24.36], [-13.138, 13.945, 24.364], [-13.894, 11.346, 24.36], [-14.645, 8.749, 24.358], [-15.767, 13.303, 24.361], [-6.773, 10.701, 24.364], [-8.644, 12.652, 24.359], [-4.52, 7.238, 26.513], [-6.394, 9.186, 26.513], [-8.268, 11.133, 26.513], [-9.018, 8.536, 26.513], [-10.142, 13.081, 26.513], [-10.892, 10.484, 26.513], [-11.642, 7.887, 26.513], [-12.017, 15.028, 26.513], [-12.766, 12.432, 26.513], [-13.516, 9.835, 26.513], [-14.64, 14.379, 26.513], [-15.39, 11.782, 26.513], [-17.264, 13.73, 26.513], [-11.642, 13.514, 28.701], [-13.516, 15.461, 28.701], [-10.517, 8.969, 28.701], [-16.14, 14.812, 28.701], [-12.392, 10.917, 28.701], [-13.141, 8.32, 28.701], [-9.018, 14.163, 28.701], [-14.266, 12.864, 28.701], [-15.015, 10.268, 28.701], [-6.02, 7.671, 28.701], [-16.89, 12.215, 28.701], [-7.894, 9.618, 28.701], [-9.768, 11.566, 28.701]]}, "structure_relaxed_by_DFT": {"cell_angstrom": [[-4.873, 8.44, 0.0], [-9.746, 0.0, 0.0], [0.0, 0.0, 34.201]], "elements": ["O", "O", "O", "O", "Si", "Si", "Si", "Si", "O", "O", "O", "O", "O", "O", "O", "O", "Si", "Si", "Si", "Si", "O", "O", "O", "O", "O", "O", "O", "O", "Si", "Si", "Si", "Si", "O", "O", "O", "O", "O", "O", "O", "O", "Si", "Si", "Si", "Si", "O", "O", "O", "O", "O", "O", "O", "O", "Si", "Si", "Si", "Si", "O", "O", "O", "O", "O", "O", "O", "O", "Si", "Si", "Si", "Si", "O", "O", "O", "O", "O", "O", "O", "O", "Si", "Si", "Si", "Si", "O", "O", "O", "O", "O", "O", "O", "O", "Si", "Si", "Si", "Si", "O", "O", "O", "O", "O", "O", "O", "O", "Si", "Si", "Si", "Si", "O", "O", "O", "O", "Rh", "Rh", "Rh", "Rh", "Rh", "Rh", "Rh", "Rh", "Rh", "Rh", "Rh", "Rh", "Rh", "Rh", "Rh", "Rh", "Rh", "Rh", "Rh", "Rh", "Rh", "Rh", "Rh", "Rh", "Rh", "Rh", "Rh", "Rh", "Rh", "Rh", "Rh", "Rh", "Rh", "Rh", "Rh", "Rh", "Rh", "Rh", "Rh", "Rh", "Rh", "Rh", "Rh", "Rh", "Rh", "Rh", "Rh", "Rh", "Rh", "Rh", "Rh", "Rh"], "positions_angstrom": [[-5.462, 6.507, 5.584], [-10.335, 6.507, 5.584], [-3.026, 2.287, 5.584], [-7.899, 2.287, 5.584], [-6.052, 7.893, 6.124], [-10.925, 7.893, 6.124], [-3.616, 3.673, 6.124], [-8.488, 3.673, 6.124], [-5.089, 0.677, 5.731], [-9.962, 0.677, 5.731], [-7.525, 4.896, 5.731], [-12.398, 4.896, 5.731], [-7.515, 8.159, 5.5], [-12.387, 8.159, 5.5], [-5.078, 3.939, 5.5], [-9.951, 3.939, 5.5], [-3.554, 0.877, 6.151], [-8.427, 0.877, 6.151], [-5.991, 5.097, 6.151], [-10.864, 5.097, 6.151], [-3.76, 3.557, 7.738], [-8.633, 3.557, 7.738], [-6.196, 7.777, 7.738], [-11.069, 7.777, 7.738], [-3.422, 0.825, 7.778], [-8.295, 0.825, 7.778], [-5.859, 5.045, 7.778], [-10.732, 5.045, 7.778], [-7.375, 8.308, 8.711], [-12.248, 8.308, 8.711], [-4.939, 4.088, 8.711], [-9.812, 4.088, 8.711], [-5.902, 2.926, 9.27], [-10.775, 2.926, 9.27], [-8.338, 7.146, 9.27], [-13.211, 7.146, 9.27], [-1.797, 0.557, 9.984], [-6.67, 0.557, 9.984], [-4.233, 4.777, 9.984], [-9.106, 4.777, 9.984], [-1.138, 1.922, 10.525], [-6.011, 1.922, 10.525], [-3.574, 6.142, 10.525], [-8.447, 6.142, 10.525], [-4.532, 1.703, 11.128], [-9.405, 1.703, 11.128], [-6.968, 5.923, 11.128], [-11.841, 5.923, 11.128], [-2.087, 2.487, 11.708], [-6.96, 2.487, 11.708], [-4.524, 6.707, 11.708], [-9.397, 6.707, 11.708], [-3.567, 2.261, 12.306], [-8.44, 2.261, 12.306], [-6.004, 6.481, 12.306], [-10.876, 6.481, 12.306], [-4.057, 3.67, 12.926], [-8.932, 3.666, 12.931], [-6.506, 7.882, 12.933], [-11.375, 7.882, 12.937], [-3.561, 1.14, 13.477], [-8.436, 1.133, 13.472], [-5.995, 5.358, 13.474], [-10.867, 5.355, 13.474], [-7.498, 8.423, 14.094], [-12.37, 8.42, 14.097], [-5.054, 4.202, 14.086], [-9.926, 4.202, 14.092], [-5.902, 2.938, 14.61], [-10.771, 2.941, 14.63], [-8.357, 7.174, 14.64], [-13.212, 7.16, 14.647], [-1.827, 0.588, 15.358], [-6.712, 0.597, 15.364], [-4.271, 4.805, 15.361], [-9.135, 4.812, 15.359], [-1.28, 1.998, 15.908], [-6.162, 2.011, 15.899], [-3.732, 6.214, 15.923], [-8.614, 6.229, 15.917], [-4.872, 1.686, 16.829], [-9.735, 1.667, 16.836], [-7.326, 5.925, 16.856], [-12.201, 5.881, 16.868], [-2.316, 2.766, 16.886], [-7.193, 2.801, 16.865], [-4.776, 6.978, 16.896], [-9.673, 6.975, 16.888], [-4.768, 1.601, 18.453], [-9.62, 1.594, 18.46], [-7.207, 5.843, 18.48], [-12.089, 5.802, 18.493], [-6.232, 1.818, 19.092], [-1.34, 1.791, 19.11], [-8.672, 6.038, 19.128], [-3.81, 6.014, 19.138], [-4.182, 0.171, 18.878], [-9.013, 0.17, 18.887], [-6.6, 4.414, 18.891], [-11.478, 4.38, 18.913], [-9.642, 7.164, 18.5], [-4.748, 7.17, 18.508], [-7.18, 2.972, 18.479], [-2.302, 2.935, 18.5], [-8.683, 2.785, 19.004], [-3.809, 2.762, 19.018], [-11.138, 6.979, 19.046], [-6.255, 7.018, 19.035], [-11.639, 13.505, 22.22], [-13.512, 15.457, 22.218], [-10.519, 8.97, 22.22], [-16.135, 14.817, 22.215], [-12.394, 10.914, 22.223], [-13.142, 8.324, 22.214], [-9.015, 14.163, 22.203], [-14.266, 12.863, 22.216], [-15.022, 10.268, 22.217], [-6.023, 7.668, 22.211], [-16.886, 12.22, 22.222], [-7.894, 9.616, 22.22], [-9.765, 11.566, 22.216], [-10.515, 14.594, 24.359], [-7.519, 8.102, 24.364], [-9.392, 10.051, 24.363], [-10.14, 7.456, 24.364], [-11.265, 11.995, 24.364], [-12.018, 9.4, 24.366], [-17.639, 15.245, 24.36], [-13.139, 13.944, 24.364], [-13.893, 11.348, 24.362], [-14.643, 8.751, 24.359], [-15.764, 13.3, 24.362], [-6.772, 10.701, 24.366], [-8.643, 12.65, 24.362], [-4.52, 7.237, 26.493], [-6.394, 9.185, 26.493], [-8.268, 11.133, 26.493], [-9.018, 8.536, 26.493], [-10.142, 13.08, 26.493], [-10.892, 10.483, 26.493], [-11.642, 7.886, 26.493], [-12.016, 15.028, 26.493], [-12.766, 12.431, 26.493], [-13.516, 9.834, 26.493], [-14.64, 14.379, 26.493], [-15.39, 11.782, 26.493], [-17.264, 13.73, 26.493], [-11.642, 13.513, 28.68], [-13.516, 15.461, 28.68], [-10.517, 8.968, 28.68], [-16.14, 14.812, 28.68], [-12.391, 10.916, 28.68], [-13.141, 8.319, 28.68], [-9.018, 14.162, 28.68], [-14.266, 12.864, 28.68], [-15.015, 10.267, 28.68], [-6.019, 7.67, 28.68], [-16.889, 12.215, 28.68], [-7.893, 9.618, 28.68], [-9.768, 11.565, 28.68]]}, "run_times": ["search of a film's placings with PET-MAD, 2 runs (160 atoms): 98 to 100 s each on 16 vCPUs (AMD EPYC).", "r²SCAN+rVV10 relaxation of a slab, 5 runs (52 to 160 atoms): 44 to 393 s each on 16 vCPUs (AMD EPYC, Intel Xeon).", "r²SCAN+rVV10 levels of a slab (160 atoms): 167 s on 16 vCPUs (Intel Xeon)."]}